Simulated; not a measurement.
{"formula": "Ni2Pt3Zn4", "space_group": "C2/m", "property": "electric field gradients and quadrupole couplings", "method": {"name": "r²SCAN", "program": "our DFT code", "known_error": "These runs use our DFT code's usual PAW data, as the ground state did."}, "notes": ["The gradients are for atoms at rest. Vzz is the tensor's principal value of largest size. A coupling is the size of eQVzz/h, for the isotope's tabulated quadrupole moment Q (Stone, IAEA, INDC(NDS)-0833, 2021). A site's number counts its element's sites in the structure's order.", "Spin–orbit coupling is left out, which can move the gradients at and beside Pt. In our tests it moved some heavy elements' by next to nothing, and Bi's in Bi₂Se₃ by over half.", "The gradients are those of the magnetic state, whose order, uneven filling of the orbitals or slight distortion can give a site a gradient or an asymmetry that the structure's symmetry forbids. Where it makes a site's atoms differ, the largest is given. An NQR line leaves out the hyperfine field of that order, which would split it."], "caution": "Some of these results are doubtful; see the notes after them.", "values": {"sites": {"Ni": {"Vzz_1e21_V_per_m2": 1.79, "asymmetry": 0.6, "isotope": "61Ni", "quadrupole_coupling_size_MHz": 7.01, "highest_NQR_line_MHz": 3.71}, "Pt1": {"Vzz_1e21_V_per_m2": 14.5, "asymmetry": 0.22, "Vzz_axis": "at 46° to its shortest bond (to Zn)"}, "Pt2": {"Vzz_1e21_V_per_m2": -5.84, "asymmetry": 0.36, "Vzz_axis": "along a"}, "Zn1": {"Vzz_1e21_V_per_m2": -2.07, "asymmetry": 0.96, "isotope": "67Zn", "quadrupole_coupling_size_MHz": 6.1, "highest_NQR_line_MHz": 1.62}, "Zn2": {"Vzz_1e21_V_per_m2": -3.53, "asymmetry": 0.17, "isotope": "67Zn", "quadrupole_coupling_size_MHz": 10.4, "highest_NQR_line_MHz": 3.1}}}, "structure": {"cell": {"a": 8.237, "b": 3.82, "c": 7.923, "beta": 105.36}, "sites": [["Ni", "4i", 0.3334, 0, 0.7803], ["Pt", "2a", 0, 0, 0], ["Pt", "4i", 0.3305, 0, 0.4266], ["Zn", "4i", 0.0058, 0, 0.3315], ["Zn", "4i", 0.3338, 0, 0.1054]], "relaxed_in": "r²SCAN", "starting_structure": "a calculated one from the Alexandria database"}, "ground_state": {"method": "r²SCAN", "program": "our DFT code", "energy_above_hull_meV_per_atom": 88, "magnetic_order": "antiferromagnetic", "kind_of_order_is_decided_in_this_method": false}, "notes_on_the_results": {"notes": ["By Löwdin's projections in our DFT code, Pt1's d orbitals hold 9.33 electrons, and dxy + dx²−y² − (dxz + dyz)/2 − dz² is −0.02, with z along the axis of Vzz; Pt2's d orbitals hold 9.27 electrons, and dxy + dx²−y² − (dxz + dyz)/2 − dz² is −0.01, with z along the axis of Vzz. These counts move charge from anions to cations, so they compare only between sites with like neighbours, and to about 0.03 electron. A positive imbalance makes Vzz more positive, but uneven p orbitals, which aren't counted, often outweigh it.", "The gradient at Pt1 and Pt2 is what is left of large parts that cancel.", "The gradient at Ni is less sure than the known error says. In our repeats of gradients over 0.3 × 10²¹ V/m² that passed our other checks, our DFT code's and VASP's sizes differed by over a quarter at 17 of 48 sites of Ni, against 4% of the sites of most other elements.", "At Ni, Zn1 and Zn2, a coarser mesh of k-points may change the gradient by up to a quarter, or by 0.04 × 10²¹ V/m² where it is small.", "We haven't compared a gradient at Pt1 and Pt2 with measurement, so the known error doesn't cover it.", "Where the asymmetry is near 1, Vzz's sign and axis say little.", "The remaining notes are on the crystal's structure and ground state.", "The magnetic order is undecided, since the lowest states are too close to rank with confidence. DFT often gives a metal weak moments that the real one lacks, so this one's may not be real."]}, "run_times": {"this_property": ["Our DFT code, r²SCAN single point with electric field gradients (18 atoms, 972 k-points, spin-polarised): 2.5 min on 16 vCPUs (Intel Xeon).", "Our DFT code, r²SCAN single point with electric field gradients on a coarser k-mesh as a check (18 atoms, 450 k-points, spin-polarised): 2.2 min on 16 vCPUs (Intel Xeon).", "Our DFT code, r²SCAN single point (18 atoms, 392 k-points, spin-polarised): 78 s on 16 vCPUs (AMD EPYC).", "Together these used 96 vCPU-minutes."]}}